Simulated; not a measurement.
{"formula": "C24H24Cl6Sb", "space_group": "P-1", "property": "orbital make-up of the electronic states", "method": {"name": "r²SCAN+rVV10, with Löwdin's projections of the states", "program": "our DFT code", "known_error": "In our tests on 61 crystals, our DFT code and VASP agreed within 0.05 eV on a centre and 1 point on a share nine times in ten, but another choice of orbitals often changes a share by 10 to 60% of itself, and typically moves a centre by 0.1 eV, or by 0.3 for an early metal's d and 0.7 for a metal's p."}, "notes": ["Our DFT code projects the states on free atoms' orbitals, made orthogonal by Löwdin's method, and our own script averages over energy, so counts and shares are approximate.", "A shell's centre is the mean energy of the middle 80% of its filled states, over all its element's atoms, and its marks are the means around their 10% and 90% points. Its count includes its share of the bonds, so a formally empty shell has one too.", "Energies are from the Fermi level, and states are counted down to −12 eV, or −17 for C 2p, Sb 5s, Sb 5p and Cl 3p. A shell may have gaps between its marks, so its centre is a mean and needn't be a level. Weight in a distant band can pull a mark far out, and the centre too.", "Densities of states are of both spins, and are converged to about 5%, except beside narrow peaks and in dips. Those at the Fermi level are averaged over about 0.1 eV, so beside a steep edge they take in its tail.", "The rest of the states lies in shells that aren't named, such as most elements' outer s, or in no orbital, as between the atoms.", "These states are calculated without spin–orbit coupling, which would split Sb 5p."], "values": {"filled_shells": {"C 2p": {"electrons_per_atom": 3.1, "centre_eV": null, "lower_mark_eV": null, "upper_mark_eV": -1.9}, "Sb 5s": {"electrons_per_atom": 1.1, "centre_eV": -10.99, "lower_mark_eV": -17.0, "upper_mark_eV": -9.5}, "Sb 5p": {"electrons_per_atom": 2.2, "centre_eV": null, "lower_mark_eV": null, "upper_mark_eV": -5.3}, "H 1s": {"electrons_per_atom": 0.7, "centre_eV": -5.57, "lower_mark_eV": -9.2, "upper_mark_eV": -3.3}, "Cl 3p": {"electrons_per_atom": 5.4, "centre_eV": -3.02, "lower_mark_eV": -5.5, "upper_mark_eV": -2.0}}, "states_at_the_fermi_level_per_eV_per_atom": 0.045, "mean_states_per_eV_per_atom_in_ranges_from_the_fermi_level": {"−1.5 to 0 eV": 0.064, "−0.3 to 0 eV": 0.039, "0 to 0.3 eV": 0.061, "0 to 1.5 eV": 0.036}, "shares_at_the_fermi_level_percent": {"C 2p": 95, "H 1s": 4, "the rest": 1}, "states_at_the_fermi_level_per_eV_per_atom_of_its_element": {"C 2p": 0.097, "Sb 5s": 0.001, "Sb 5p": 0.0, "H 1s": 0.004, "Cl 3p": 0.001}}, "structure": {"cell": {"a": 6.679, "b": 9.69, "c": 10.132, "alpha": 86.68, "beta": 73.48, "gamma": 73.71}, "sites": [["C", "2i", 0.0214, 0.4283, 0.5252], ["C", "2i", 0.0313, 0.5922, 0.331], ["C", "2i", 0.1156, 0.3097, 0.4306], ["C", "2i", 0.1196, 0.4755, 0.2407], ["C", "2i", 0.1609, 0.336, 0.2897], ["C", "2i", 0.1648, 0.1585, 0.4787], ["C", "2i", 0.3756, 0.7689, 0.5399], ["C", "2i", 0.3858, 0.6533, 0.6271], ["C", "2i", 0.4087, 0.4098, 0.8151], ["C", "2i", 0.4436, 0.7467, 0.3975], ["C", "2i", 0.4656, 0.5114, 0.5732], ["C", "2i", 0.4784, 0.3911, 0.6616], ["Sb", "1a", 0, 0, 0], ["H", "2i", -0.0031, 0.3001, 0.7091], ["H", "2i", 0.0158, 0.1248, 0.5174], ["H", "2i", 0.1585, 0.4922, 0.1306], ["H", "2i", 0.23, 0.2455, 0.2174], ["H", "2i", 0.2399, 0.1462, 0.5628], ["H", "2i", 0.2732, 0.0859, 0.394], ["H", "2i", 0.2337, 0.4594, 0.8524], ["H", "2i", 0.3145, 0.8771, 0.5838], ["H", "2i", 0.3315, 0.673, 0.7374], ["H", "2i", 0.4371, 0.8377, 0.3298], ["H", "2i", 0.4464, 0.3061, 0.864], ["H", "2i", 0.488, 0.48, 0.8488], ["Cl", "2i", 0.0376, 0.747, 0.9927], ["Cl", "2i", 0.1125, 0.9716, 0.2055], ["Cl", "2i", 0.3678, 0.9612, 0.8647]], "relaxed_in": "r²SCAN+rVV10", "starting_structure": "a measured one from the Crystallography Open Database"}, "ground_state": {"method": "r²SCAN+rVV10", "program": "our DFT code", "energy_above_hull_meV_per_atom": 93, "magnetic_order": "none"}, "notes_on_the_results": {"notes": ["Part of C 2p lies far down, among the s bands, which pull its lower mark down to −11.8 eV, and can pull its centre too, which comes out at −5.58 eV, so neither is given as a value.", "Part of Sb 5p lies far down, among the s bands, which pull its lower mark down to −15.8 eV, and can pull its centre too, which comes out at −8.81 eV, so neither is given as a value.", "Within 1.5 eV of the Fermi level the density of states, per eV and atom and averaged over about 0.1 eV, is highest (0.24) at −1.45 eV. It stays above half of that from −1.63 to −1.32 eV, which reaches beyond those 1.5 eV. Within 1.5 eV of the Fermi level it is lowest (0.000) at the upper end of that range.", "The remaining notes are on the crystal's structure and ground state.", "The ground state's Fermi level lies about 0.8 eV above a gap of about 0.5 eV, with 3 electrons between them for every 55 atoms, and about 0.3 eV below a gap of about 0.6 eV, with 1 hole between them for every 55 atoms."]}, "run_times": {"this_property": ["Our DFT code, r²SCAN+rVV10 single point with density of states (55 atoms, 96 k-points, 539-point k-mesh for the density of states): 3.9 min on 16 vCPUs (AMD EPYC)."]}}